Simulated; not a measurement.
{"property": "migration barrier of a dopant or an impurity", "host": "SiGe", "host_structure": "ordered zinc-blende", "guest": "Hf", "defect": "interstitial Hf", "charge": 1, "unpaired_electrons": 3, "choice_of_charge": "A rough first look in r²SCAN tried the charges +2, +1 and 0. This one was taken as the lowest of those over part of the gap. It needn't be the stable one at a given Fermi level.", "definition": "The highest point of the lowest path that was found on which the guest can travel without end in at least one direction, counted from the defect's lowest form (a form is a relaxed local minimum), at a fixed charge and spin. As for diffusion in equilibrium, the path needn't pass through that form, though a guest that starts there has to get out of it first. The guest may take a host atom's site while that atom stays beside it (within 3.3 Å for the lowest form, unless the path has a lower one, and about 4.7 Å on the way, or 0.3 Å more in the larger cell). It leaves out the energy to form the defect, and any trapping at others.", "method": "Plane-wave PAW DFT in our DFT code, on the host's r²SCAN lattice, with the supercell fixed and all atoms free. Forms were relaxed from many starts and joined by climbing-image elastic bands, in r²SCAN at 420 eV, in 64 sites with 2×2×2 k-points. The search then went on from its low forms and hops in 216 sites with one mean-value k-point. In all it took 83 relaxations and 25 bands in r²SCAN. r²SCAN's barrier is from single points on the deciding structures, at 520 eV with 2×2×2 k-points. HSE06's adds to each of those the change from r²SCAN to HSE06 in the 64-site cell, where both relaxed the forms and the bands. HSE06 had no search of its own. The number of unpaired electrons was held, and a path on which it changes could be lower. A charged cell has a uniform background, and no correction, which would nearly cancel in a barrier. There is no zero-point, thermal, spin–orbit or added dispersion term.", "known_errors": "Against measured barriers of interstitials, r²SCAN missed 13 in covalent semiconductors, mostly silicon, by 0.11 eV on average (at worst 0.75 too low); 5 of H, Li and He in TiO₂, SnO₂ and In₂O₃ by 0.42 eV on average (at worst 1.15 too low); and 10 loosely measured ones, most in nitrides, by 0.43 eV on average (at worst 1.15 too low). HSE06 did about as well. None was of a halogen or in HfO₂, ZrO₂ or Al₂O₃, and a measured barrier can include trapping or be along a harder direction. The search can miss a lower form or path. A second one, with other random starts and twice the effort, moved 3 of 97 barriers by over 0.1 eV. VASP, on the same structures, came within 0.02 eV of 18 r²SCAN barriers of closed-shell defects in hosts with a gap, on average, and 0.11 at worst.", "doubts": ["Some of these results are doubtful; see the notes after them."], "migration_barrier_eV": {"r2SCAN": 2.15, "HSE06": 2.25}, "r2SCAN_barrier_is_for_travel": "in all three dimensions", "directions": {"about": "These are r²SCAN's as relaxed, and those by extent count from form A. Directions and planes are in the conventional cell, and stand for their equivalents, which together may span more dimensions than one path does. All but the lowest had a lighter search, and so are upper bounds.", "r2SCAN_barriers_by_extent_of_travel_eV": {"in all three dimensions": 2.14}}, "path": {"about": "Structures and energies here are r²SCAN's as relaxed, before the final single points, and energies count from form A. A letter stands for all of a form's copies by symmetry, and a hop may be taken either way. Up to five of the lowest forms are listed, with those on the path. Other atoms than those named may lie well off their sites.", "forms": {"A": {"r2SCAN_energy_eV": 0.0, "is": "Hf between the sites. Nearest to the guest are 4 Si at 2.53 to 2.54 Å and 6 Ge at 2.87 Å."}, "B": {"r2SCAN_energy_eV": 0.22, "is": "Hf between the sites. Nearest to the guest are 4 Ge at 2.57 to 2.58 Å and 6 Si at 2.85 Å."}}, "hops": [{"hop": 1, "between": ["A", "B"], "largest_moves": "Hf by 2.4 Å", "r2SCAN_energies_along_it_eV": [0.0, 0.31, 1.51, 2.14, 1.06, 0.22], "is_the_highest": true, "its_moments_or_occupations_change_on_the_way": true}], "a_sequence_of_hops_that_repeats": [1, 1], "at_the_highest_saddle": "Nearest to the guest are 3 Si at 2.56 Å and 3 Ge at 2.58 to 2.60 Å."}, "other_spins_with_energies_over_this_lowest_form": [{"unpaired_electrons": 1, "lowest_form_eV": {"r2SCAN": 0.13, "HSE06": 0.15}, "top_of_its_path_eV": {"r2SCAN": 1.88, "HSE06": 1.95}}], "r2SCAN_as_relaxed_by_sites_in_the_supercell_eV": {"64": 2.2, "216": 2.14, "64, for the larger cell's form and saddle": 2.2}, "structures": {"about": "The cells are the host's r²SCAN ones. The atoms are those within 4.5 Å of the guest, in Å from it, as r²SCAN relaxed them. The saddle needn't lie beside the lowest form.", "space_group": "F-43m (216)", "conventional_cell_ang": [[5.545, 0.0, 0.0], [0.0, 5.545, 0.0], [0.0, 0.0, 5.545]], "supercell_ang": [[0.0, 0.0, 16.635], [16.635, 0.0, 0.0], [0.0, 16.635, 0.0]], "lowest_form": ["Hf 0.00 0.00 0.00", "Si -1.46 -1.46 1.46", "Si 1.47 1.46 1.47", "Si 1.47 -1.47 -1.46", "Si -1.47 1.47 -1.46", "Ge -0.01 0.00 -2.87", "Ge -0.01 2.87 0.01", "Ge 2.87 -0.01 0.01", "Ge 0.00 -2.87 0.00", "Ge -2.87 0.00 0.00", "Ge 0.00 0.00 2.87"], "highest_saddle": ["Hf 0.00 0.00 0.00", "Si 0.81 2.31 0.74", "Si 0.81 -0.74 -2.31", "Si -2.31 -0.79 0.78", "Ge -0.78 0.74 2.35", "Ge -0.78 -2.35 -0.74", "Ge 2.36 0.78 -0.78", "Si -1.99 2.01 -2.01", "Ge 2.05 -2.04 2.04", "Ge -3.50 0.68 -0.68", "Ge -0.67 0.69 -3.52", "Ge -0.67 3.52 -0.69", "Si 0.71 -3.53 0.70", "Si 0.71 -0.70 3.53", "Si 3.54 -0.70 0.69"]}, "notes_on_the_results": {"doubts": ["If the spin changes on the way, to 1 unpaired electrons, the barrier in r²SCAN could be as low as 1.88 eV. The crossing between the spins wasn't calculated.", "If the spin changes on the way, to 1 unpaired electrons, the barrier in HSE06 could be as low as 1.95 eV. The crossing between the spins wasn't calculated."]}, "warnings_in_any_run_including_those_set_aside": {"cutoff_below_recommended": "The cutoff of 420 eV is below the recommended 500 eV.", "lost_moment": "An atom or the cell lost its initial magnetic moment.", "changed_orbitals": "An atom's p, d or f electrons moved to other orbitals or atoms between two SCF runs.", "changed_spin": "The magnetic moment of an atom or the cell changed by 0.1 Bohr magnetons between two SCF runs.", "neb_electronic_states": "The barrier may be based on energies from two different electronic states.", "neb_end_point": "The last end point has a residual force of 0.171 eV/Å, so the barrier from this end point is underestimated."}, "run_times": ["a first look at one charge, with several r²SCAN relaxations side by side, in our DFT code (65 atoms): 3,443 s on 16 vCPUs (Intel Xeon).", "a stretch of the search, which is many r²SCAN relaxations and elastic bands, in our DFT code, 4 runs (65 atoms): 1,957 to 6,531 s each on 16 vCPUs (AMD EPYC).", "r²SCAN single point, in our DFT code, 6 runs (65 atoms): 53 to 171 s each on 16 vCPUs (AMD EPYC).", "a stretch of the search, which is many r²SCAN relaxations and elastic bands, in our DFT code, 2 runs (217 atoms): 2,566 to 5,827 s each on 32 vCPUs (AMD EPYC).", "r²SCAN single point, at the higher cutoff and on the finer mesh, in our DFT code, 4 runs (217 atoms): 491 to 884 s each on 16 vCPUs (AMD EPYC).", "r²SCAN single point, at the higher cutoff and on the finer mesh, in our DFT code, 3 runs (217 atoms): 488 to 558 s each on 32 vCPUs (AMD EPYC).", "relaxations in r²SCAN and then in HSE06, in our DFT code, 2 runs (65 atoms): 471 to 641 s each on 16 vCPUs (AMD EPYC).", "elastic bands in r²SCAN and then in HSE06, with their ends' relaxations, in our DFT code, 2 runs (65 atoms): 1,163 to 1,802 s each on 32 vCPUs (AMD EPYC).", "HSE06 single point, in our DFT code, 2 runs (65 atoms): 306 to 329 s each on 16 vCPUs (AMD EPYC)."]}